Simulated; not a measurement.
{"formula": "Rh2Pt4Sb", "space_group": "C2/m", "property": "electric field gradients and quadrupole couplings", "method": {"name": "r²SCAN", "program": "dft", "known_error": "These runs use's own PAW data, which differ from the ground state's."}, "notes": ["The gradients are for atoms at rest. Vzz is the tensor's principal value of largest size. A coupling is the size of eQVzz/h, for the isotope's tabulated quadrupole moment Q (Stone, IAEA, INDC(NDS)-0833, 2021). A site's number counts its element's sites in the structure's order.", "Spin–orbit coupling is left out, which can move the gradients at and beside Pt and Sb. In our tests it moved some heavy elements' by next to nothing, and Bi's in Bi₂Se₃ by over half."], "caution": "Some of these results are doubtful; see the notes after them.", "structure": {"cell": {"a": 8.646, "b": 3.974, "c": 6.391, "beta": 99.61}, "sites": [["Rh", "4i", 0.2893, 0, 0.8648], ["Pt", "4i", 0.1452, 0, 0.4254], ["Pt", "4i", 0.4285, 0, 0.2921], ["Sb", "2a", 0, 0, 0]], "relaxed_in": "r²SCAN", "starting_structure": "a calculated one from the Alexandria database"}, "values": {"sites": {"Rh": {"Vzz_1e21_V_per_m2": -2.08, "asymmetry": 0.71}, "Pt1": {"Vzz_1e21_V_per_m2": 5.1, "asymmetry": 0.56, "Vzz_axis": "along its bonds to Rh and Sb"}, "Pt2": {"Vzz_1e21_V_per_m2": -6.45, "asymmetry": 0.01, "Vzz_axis": "at 39° to its shortest bond (to Pt)"}, "Sb": {"Vzz_1e21_V_per_m2": 9.95, "asymmetry": 0.73, "isotope": "121Sb", "quadrupole_coupling_size_MHz": 131, "highest_NQR_line_MHz": 36.1}}}, "ground_state": {"method": "r²SCAN", "program": "dft", "energy_above_hull_meV_per_atom": 45, "magnetic_order": "none"}, "notes_on_the_results": {"notes": ["By Löwdin's projections in the DFT code, Pt1's d orbitals hold 8.98 electrons, and dxy + dx²−y² − (dxz + dyz)/2 − dz² is −0.05, with z along the axis of Vzz; Pt2's d orbitals hold 9.01 electrons, and dxy + dx²−y² − (dxz + dyz)/2 − dz² is +0.02, with z along the axis of Vzz. These counts move charge from anions to cations, so they compare only between sites with like neighbours, and to about 0.03 electron. A positive imbalance makes Vzz more positive, but uneven p orbitals, which aren't counted, often outweigh it.", "The gradient at Pt1 and Pt2 is what is left of large parts that cancel.", "At Rh and Sb, a coarser mesh of k-points may change the gradient by up to a quarter, or by 0.04 × 10²¹ V/m² where it is small.", "We haven't compared a gradient at Pt1 and Pt2 with measurement, so the known error doesn't cover it."]}, "run_times": {"this_property": ["r²SCAN single point with electric field gradients (7 atoms, 3,750 k-points): 94 s on 16 vCPUs (Intel Xeon).", "r²SCAN single point with electric field gradients on a coarser k-mesh as a check (7 atoms, 1,728 k-points): 61 s on 4 vCPUs (Intel Xeon).", "r²SCAN single point (7 atoms, 784 k-points): 33 s on 4 vCPUs (AMD EPYC).", "Together these used 31 vCPU-minutes."]}}